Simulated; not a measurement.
{"formula": "BaSrGeO4", "space_group": "P2_12_12_1", "property": "Seebeck coefficient against doping and temperature", "of": {"carriers": "holes"}, "method": {"name": "Boltzmann equation at a constant relaxation time, on HSE06's bands with spin–orbit coupling, as our own script fitted them to its levels and r²SCAN's", "program": "The DFT code and BoltzTraP2 26.3.1", "known_error": "In our only tests with gaps over 1 eV in r²SCAN, on three oxides and TiCoSb, whose gaps reach 2.2 eV, it fell short of all 14 measured coefficients, typically by a third. Our checks add no k-points between the lines that a note describes, so a value can occasionally be off by several times what they show, above all where many bands cross near an edge, as in a supercell."}, "notes": ["Each mass is that of one parabolic band with as many holes and the same conductivity or Seebeck coefficient.", "The values without an axis are for grains of all orientations side by side.", "While one sign of carrier conducts, the coefficient depends on how the relaxation time changes with energy, and not on its length. The second set of values has scattering in proportion to the density of states, which in doped crystals missed measurements by more, nearly always falling short, and sometimes had the wrong sign.", "Doping only moves the Fermi level in the static crystal's bands, which is crude at 10²¹ per cm³. Phonon drag and polarons are left out, and whether the crystal can be so doped or so heated isn't calculated.", "The remaining notes are on the crystal's structure and ground state.", "The gap in r²SCAN is typically 20 to 30% too narrow, by our tests."], "caution": "Some of these results are doubtful; see the notes after them.", "structure": {"cell": {"a": 5.917, "b": 7.406, "c": 10.024}, "sites": [["Ba", "4a", 0.0153, 0.0851, 0.419], ["Sr", "4a", 0.018, 0.2475, 0.7995], ["Ge", "4a", 0.0163, 0.5301, 0.4166], ["O", "4a", 0.0049, 0.4154, 0.5713], ["O", "4a", 0.0954, 0.7538, 0.4447], ["O", "4a", 0.2385, 0.4377, 0.3217], ["O", "4a", 0.2376, 0.9879, 0.169]], "relaxed_in": "r²SCAN", "starting_structure": "a guess, made by putting other elements into another crystal's structure, and relaxing or resizing it with learned potentials"}, "values": {"net_doping_per_cm3": [1e+18, 1e+19, 1e+20, 1e+21], "seebeck_coefficient_microvolt_per_K": {"300 K": [746, 547, 350, 158], "600 K": [818, 620, 422, 226], "900 K": [863, 665, 467, 270]}, "seebeck_coefficient_with_scattering_by_density_of_states_microvolt_per_K": {"300 K": [708, 510, 313, 129], "600 K": [780, 582, 384, 189], "900 K": [825, 626, 428, 232]}, "seebeck_coefficient_by_axis_microvolt_per_K": {"a": {"300 K": [735, 537, 340, 152], "600 K": [841, 643, 446, 256], "900 K": [901, 703, 505, 310]}, "b": {"300 K": [750, 552, 354, 160], "600 K": [803, 605, 406, 207], "900 K": [834, 635, 437, 238]}, "c": {"300 K": [742, 544, 348, 166], "600 K": [853, 654, 457, 266], "900 K": [909, 710, 512, 317]}}, "conductivity_over_relaxation_time_1e18_per_ohm_m_s": {"300 K": [0.005, 0.05, 0.49, 4.6], "600 K": [0.0038, 0.038, 0.38, 3.6], "900 K": [0.0031, 0.031, 0.3, 2.9]}, "conductivity_over_relaxation_time_by_axis_1e18_per_ohm_m_s": {"a": {"300 K": [0.0042, 0.041, 0.41, 3.6], "600 K": [0.0033, 0.033, 0.33, 3.2], "900 K": [0.0031, 0.031, 0.31, 3.0]}, "b": {"300 K": [0.0098, 0.098, 0.97, 9.3], "600 K": [0.0073, 0.073, 0.73, 6.8], "900 K": [0.0053, 0.052, 0.52, 4.9]}, "c": {"300 K": [0.001, 0.01, 0.1, 0.92], "600 K": [0.00089, 0.0089, 0.089, 0.87], "900 K": [0.00087, 0.0087, 0.087, 0.86]}}, "fermi_level_below_the_valence_band_top_eV": {"300 K": [-0.16, -0.1, -0.04, 0.03], "600 K": [-0.38, -0.26, -0.14, -0.02], "900 K": [-0.63, -0.45, -0.27, -0.08]}, "conductivity_mass_in_electron_masses": {"300 K": [5.7, 5.7, 5.7, 6.1], "600 K": [7.3, 7.3, 7.4, 7.8], "900 K": [9.2, 9.2, 9.2, 9.6]}, "seebeck_mass_in_electron_masses": {"300 K": [7.0, 7.0, 7.0, 6.6], "600 K": [6.2, 6.2, 6.2, 6.0], "900 K": [5.8, 5.8, 5.8, 5.8]}, "highest_power_factor_over_relaxation_time_1e10_W_per_m_K2_s": {"300 K": 12, "600 K": 19, "900 K": 21}, "doping_at_that_power_factor_per_cm3": {"300 K": 9e+20, "600 K": 1e+21, "900 K": 1e+21}, "seebeck_coefficient_at_that_power_factor_microvolt_per_K": {"300 K": 171, "600 K": 226, "900 K": 270}, "gap_of_these_bands_eV": 5.82}, "ground_state": {"method": "r²SCAN", "program": "dft", "energy_above_hull_meV_per_atom": 0, "magnetic_order": "none"}, "notes_on_the_results": {"notes": ["The holes are so heavy that they may hop rather than move in bands, which the calculation assumes.", "The bands are r²SCAN's, corrected by a fit to HSE06's own levels at 36 k-points. Near the edges the fit misses a point that is left out of it by about 3 meV, on average.", "The bands have a gap of 5.82 eV, against a gap of 4.84 eV in r²SCAN with spin–orbit coupling.", "Within 0.3 eV of their top, the valence bands have maxima at the zone-boundary point k = (0, 0, 0.5) (one valley), at the zone-boundary point k = (0, 0, 0.5) (one valley, 0.02 eV lower), at Γ (one valley, 0.10 eV lower), at Γ (one valley, shared by 3 bands, 0.14 eV lower) and further off at other points. Here k is in the reciprocal axes of the conventional cell. Valleys with a barrier of under 15 meV between them count as one. Where two bands cross, the interpolation can make the crossing look like a valley.", "The sums count the calculated bands' states within 1.2 eV of the band edges, with BoltzTraP2's limit on the Fermi function's argument (fd._FD_XMAX) set to 60. For the second set, our script finds the mean squared velocity at each energy in bins of 0.005 meV, on up to eight randomly shifted k-meshes.", "BoltzTraP2 interpolated the bands from 261 k-points that symmetry leaves distinct, and misses further points near the edges by about 1 meV. The crystal's lattice planes lie up to 10.0 Å apart, so each k-point near a band edge was put on a line of 12 across the zone, at right angles to those planes. As a check, the sums were repeated with lines of half as many, and with a Fourier series that is smoother from one line to the next, each time with other random shifts. That changes the given tables of Seebeck coefficients and conductivities by 3% or less, with a coefficient's size taken as at least 86 μV/K and at most 500.", "The highest power factor is sought among the dopings of 10¹⁷ to 10²¹ per cm³ that give the coefficient the carriers' own sign, and leave the Fermi level within 0.5 eV of the gap. At 600 and 900 K it is still rising at one of those limits."]}, "run_times": {"this_property": ["r²SCAN+SOC single point with band energies, 5 runs (28 atoms, 24 k-points): from 40 s (bands at 6 k-points) to 97 s (bands at 25 k-points) on 16 vCPUs, summing to 4.7 min.", "Gaussian-process model of a hybrid's correction to the bands, 3 runs: 1 to 2 s each on 4 vCPUs (Intel Xeon), summing to 4 s.", "HSE06+SOC single point with band energies, 5 runs (28 atoms, 12 k-points, bands at 6 k-points, light settings): 3.6 to 5.1 min each on 32 vCPUs (Intel Xeon), summing to 23 min.", "r²SCAN+SOC single point with band energies, 3 runs (28 atoms, 24 k-points, bands at 57 k-points): 2.5 to 4.4 min each on 16 vCPUs (Intel Xeon), summing to 9.9 min.", "BoltzTraP2, band interpolation and Boltzmann transport, 3 runs (28 atoms, 60 bands): from 39 s (261 irreducible k-points) to 61 s (172 irreducible k-points) on 4 vCPUs (AMD EPYC), summing to 2.6 min.", "BoltzTraP2, band interpolation and search for valleys (28 atoms, 60 bands, 96 irreducible k-points): 4 s on 4 vCPUs (AMD EPYC).", "Together these used 16 vCPU-hours."]}}